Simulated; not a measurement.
{"formula": "FeNiB", "space_group": "Ima2", "property": "relaxed structure and formation energy", "method": {"name": "r²SCAN", "program": "dft", "known_error": "On magnetic metals in our tests, it missed measured formation enthalpies by 0.08 eV per atom and volumes by 2% on average. Its competing phases and elements may have used any of our builds. Put on one zero, their energies agreed within 0.13 meV per atom in nine of ten, but about one magnetic run in fifty ended in another state."}, "notes": ["A learned potential took the relaxation's first steps, and DFT finished it. No distortion of lower symmetry was looked for, except any that an order of spins or orbitals brings, so the crystal may be unstable against one.", "The hull is built from a list of measured and predicted phases of these elements, in the same method. Most of those were relaxed by a learned potential and then loosely by DFT, which in a few left the potential's cell as it was.", "In our tests the cohesive energies of 22 transition metals missed by 0.4 eV per atom on average, and a compound carries its elements' errors in proportion.", "The states at the Fermi level are averaged over about 0.1 eV.", "r²SCAN puts the magnetic metals Cr, Fe and Co too low in energy beside many of their compounds, so one that has been made can seem unstable, most of all where that element is among its competing phases. In our tests, the formation energies of CoSb, Co₂P, Zr₂Co, HfCo₂, FeGe, FeSi and Cr₃Si lay about 0.1 to 0.2 eV per atom above measured ones, but those of Pt's alloys with Cr or Fe (CrPt₃, FePt, FePt₃ and Fe₃Pt) lay about as far below.", "r²SCAN can give a metal moments that are too large, or that the real one lacks, and can choose the wrong order."], "structure": {"cell": {"a": 4.174, "b": 5.073, "c": 5.039}, "sites": [["Fe", "4b", 0.25, 0.162, 0], ["Ni", "4b", 0.25, 0.6597, 0.1627], ["B", "4a", 0, 0, 0.3345]], "relaxed_in": "r²SCAN", "before_relaxation": {"source": "a calculated one from the Open Quantum Materials Database", "space_group": "Ima2", "cell": {"a": 4.233, "b": 5.055, "c": 5.036}, "sites": [["Fe", "4b", 0.25, 0.1677, 0], ["Ni", "4b", 0.25, 0.6652, 0.1655], ["B", "4a", 0, 0, 0.3334]]}}, "values": {"formation_energy_eV_per_atom": -0.215, "energy_above_hull_meV_per_atom": 51, "cohesive_energy_eV_per_atom": 5.38, "band_gap_eV": 0.0, "states_at_fermi_level_per_eV_per_atom": 0.47, "unenhanced_sommerfeld_coefficient_mJ_per_K2_per_mol_of_atoms": 1.11, "density_g_per_cm3": 7.8, "volume_Å3_per_atom": 8.89, "magnetic_order": "ferromagnetic", "kind_of_order_is_decided_in_this_method": true, "net_moment_μB_per_formula_unit": 2.78, "dimensions_of_bonding": 3, "is_polar": true, "nearest_neighbours_Å": {"B–B": 2.09, "Ni–B": 2.12, "Fe–B": 2.15}, "neighbours": {"Fe": "4 B (2 at 2.15 and 2 at 2.17 Å), 7 Ni at 2.36 to 2.69 Å and 4 Fe (2 at 2.66 and 2 at 2.67 Å)", "Ni": "4 B (2 at 2.12 and 2 at 2.19 Å), 7 Fe at 2.36 to 2.69 Å and 4 Ni (2 at 2.64 and 2 at 2.68 Å)", "B": "2 B at 2.09 Å, 4 Ni (2 at 2.12 and 2 at 2.19 Å) and 4 Fe (2 at 2.15 and 2 at 2.17 Å)"}, "lowest_mixture_of_other_formulas": [{"formula": "Fe2B", "space_group": "I4/mcm", "share_of_atoms": 0.5, "formation_energy_eV_per_atom": -0.243, "structure_is_from": "the Materials Project"}, {"formula": "Ni2B", "space_group": "I4/mcm", "share_of_atoms": 0.5, "formation_energy_eV_per_atom": -0.288, "structure_is_from": "the Materials Project"}], "energy_above_that_mixture_meV_per_atom": 51}, "notes_on_the_results": {"notes": ["The formation energy is relative to ferromagnetic bcc Fe, ferromagnetic fcc Ni and α-rhombohedral B.", "Another structure of this formula, one from the Materials Project in space group Fmmm, lies 4 meV per atom above the crystal, which counts as a tie, and has nearly the same volume."]}, "run_times": {"relaxation_and_ground_state": ["The learned potential PET-OMat, first guess at the structure, which DFT may not use (6 atoms): 8 s on 4 vCPUs (AMD EPYC).", "r²SCAN single point, 11 runs: from 10 s (6 atoms, 192 k-points, spin-polarised) to 50 s (6 atoms, 12×12×12 k-mesh, spin-polarised) on 4 vCPUs (Intel Xeon), summing to 4.6 min.", "r²SCAN single point, 9 runs (spin-polarised): from 11 s (12 atoms, 360 k-points, light settings) to 63 s (24 atoms, 432 k-points) on 16 vCPUs (Intel Xeon), summing to 3.5 min.", "r²SCAN relaxation, 5 runs (spin-polarised): from 11 s (6 atoms, 12×12×12 k-mesh, 5 steps) to 52 s (24 atoms, 180 k-points, 6 steps) on 16 vCPUs, summing to 2.6 min.", "r²SCAN single point with band energies (6 atoms, 12×12×12 k-mesh, bands at 591 k-points, spin-polarised): 26 s on 16 vCPUs (Intel Xeon).", "Together these used 2.1 vCPU-hours."]}}